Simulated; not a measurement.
{"formula": "Ca5Al2P6", "space_group": "Pbam", "property": "relaxed structure and formation energy", "method": {"name": "r²SCAN", "program": "dft", "known_error": "On compounds other than oxides and halides in our tests, it missed measured formation enthalpies by 0.06 eV per atom and volumes by 1.6% on average. Its competing phases and elements may have used any of our builds. Put on one zero, their energies agreed within 0.13 meV per atom in nine of ten, but about one magnetic run in fifty ended in another state."}, "notes": ["A learned potential took the relaxation's first steps, and DFT finished it. No distortion of lower symmetry was looked for, except any that an order of spins or orbitals brings, so the crystal may be unstable against one.", "The hull is built from a list of measured and predicted phases of these elements, in the same method. Most of those were relaxed by a learned potential and then loosely by DFT, which in a few left the potential's cell as it was.", "A label such as Ca1 counts that element's sites, in the structure's order.", "The formation energy is relative to fcc Ca, fcc Al and black P (measured enthalpies usually start from red P or else from white P, which lies higher).", "Our list of phases has no other structure of this formula, so none was compared."], "structure": {"cell": {"a": 11.111, "b": 12.765, "c": 4.026}, "sites": [["Ca", "2a", 0, 0, 0], ["Ca", "4g", 0.0891, 0.2536, 0], ["Ca", "4g", 0.1782, 0.5101, 0], ["Al", "4h", 0.1707, 0.7115, 0.5], ["P", "4g", 0.1592, 0.8134, 0], ["P", "4h", 0.0139, 0.4121, 0.5], ["P", "4h", 0.1594, 0.1008, 0.5]], "relaxed_in": "r²SCAN", "before_relaxation": {"source": "a calculated one from the Alexandria database", "space_group": "Pbam", "cell": {"a": 11.133, "b": 12.803, "c": 4.037}, "sites": [["Ca", "2a", 0, 0, 0], ["Ca", "4g", 0.0891, 0.2538, 0], ["Ca", "4g", 0.1777, 0.5112, 0], ["Al", "4h", 0.1706, 0.7118, 0.5], ["P", "4g", 0.1592, 0.8143, 0], ["P", "4h", 0.0142, 0.412, 0.5], ["P", "4h", 0.1588, 0.1007, 0.5]]}}, "values": {"formation_energy_eV_per_atom": -1.21, "energy_above_hull_meV_per_atom": 12, "cohesive_energy_eV_per_atom": 4.13, "band_gap_eV": 0.81, "gap_is_direct": true, "least_direct_gap_eV": 0.81, "density_g_per_cm3": 2.56, "volume_Å3_per_atom": 21.96, "magnetic_order": "none", "dimensions_of_bonding": 3, "is_polar": false, "nearest_neighbours_Å": {"P–P": 2.26, "Al–P": 2.36, "Ca–P": 2.89}, "neighbours": {"Ca1": "6 P at 2.97 Å [CaP₆ octahedron, angles 85 to 95°]", "Ca2": "6 P at 2.89 to 2.97 Å [CaP₆ octahedron, angles 85 to 95°]", "Ca3": "7 P at 2.94 to 3.10 Å", "Al": "4 P (1 at 2.36, 2 at 2.40 and 1 at 2.59 Å) [AlP₄ tetrahedron, angles 106 to 114°]", "P1": "2 Al at 2.40 Å (114° apart) and 4 Ca at 2.89 to 3.09 Å", "P2": "1 P at 2.26 Å, 1 Al at 2.59 Å (P–P–Al 120°) and 6 Ca (2 at 2.97, 2 at 2.99 and 2 at 3.10 Å)", "P3": "1 Al at 2.36 Å and 6 Ca (2 at 2.91, 2 at 2.94 and 2 at 2.97 Å)"}, "shortest_distances_of_other_pairs_Å": {"Ca–Al": 3.27, "Ca–Ca": 3.39}, "lowest_mixture_of_other_formulas": [{"formula": "Ca3Al2P4", "space_group": "C2/c", "share_of_atoms": 0.692, "formation_energy_eV_per_atom": -1.194, "structure_is_from": "the Materials Project"}, {"formula": "CaP", "space_group": "P-62m", "share_of_atoms": 0.308, "formation_energy_eV_per_atom": -1.283, "structure_is_from": "the Materials Project"}], "energy_above_that_mixture_meV_per_atom": 12}, "notes_on_the_results": {"notes": ["Through its 6 P, Ca1 shares faces with 4 Ca, edges with 2 Ca, and corners with 10 Ca (Ca–P–Ca 127 to 142°) and 8 Al. Through its 6 P, Ca2 shares faces with 2 Ca, edges with 4 Ca and 4 Al, and corners with 12 Ca (Ca–P–Ca 125 to 154°). Through its 7 P, Ca3 shares faces with 5 Ca, edges with 4 Ca and 2 Al, and corners with 9 Ca and 4 Al. Through its 4 P, Al shares edges with 6 Ca, and corners with 8 Ca and 2 Al (Al–P–Al 114°).", "The relaxed crystal is itself among the listed phases, one built by analogy with a form of Ca₅Al₂Sb₆.", "No moments survive from a start with parallel spins.", "The band gap is direct, at a point near k = (0, 0.45, 0). The valence bands are as high at the zone-boundary point k = (0.5, 0.5, 0), to within 0.01 eV. Here k is in the reciprocal axes of the conventional cell.", "At its size, the gap in r²SCAN is typically 20 to 40% too narrow, by our tests, and can be under half the real one."]}, "run_times": {"relaxation_and_ground_state": ["The learned potential PET-MAD, first guess at the structure, which DFT may not use (26 atoms): 9 s on 4 vCPUs (Intel Xeon).", "r²SCAN single point (26 atoms, 20 k-points, spin-polarised): 31 s on 4 vCPUs (AMD EPYC).", "r²SCAN single point (26 atoms, 84 k-points): 12 s on 16 vCPUs (AMD EPYC).", "r²SCAN relaxation (26 atoms, 20 k-points, 6 steps): 14 s on 16 vCPUs (AMD EPYC).", "r²SCAN single point with band energies, 3 runs (26 atoms, 48 k-points): from 13 s (bands at 26 k-points) to 19 s (bands at 78 k-points) on 16 vCPUs (AMD EPYC), summing to 47 s.", "Together these used 22 vCPU-minutes."]}}